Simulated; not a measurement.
{"formula": "Cd3NpO6", "space_group": "R-3", "property": "Bader charges", "method": {"name": "r²SCAN+U (U = 1 eV on Np), with Bader's analysis of the density", "program": "our DFT code", "known_error": "In our tests on over 100 crystals, our DFT code's and VASP's mean charges of an element differed by 0.01 e in the median, and by about 0.3 e at most, in perchlorates, where our DFT code's match a calculation with all the electrons."}, "notes": ["A Bader charge is not an oxidation state: in a salt it's usually smaller, and in an alloy it also counts how the atoms share the space.", "Our own script averages the atoms' charges, and gives any maximum of the density on a bond between two like atoms of a non-metal or metalloid to those atoms.", "The values leave out spin–orbit coupling.", "The remaining notes are on the crystal's structure and ground state.", "The ground state's moments on neptunium are the spins alone, without the orbital moments that spin–orbit coupling brings. The real moments on neptunium, and their order, may be quite different, or they may vanish.", "With spin–orbit coupling a gap in r²SCAN+U is usually too narrow, so it needn't be nearer the real one than the gap without.", "r²SCAN+U can choose the wrong magnetic order, or give one to a crystal that really has none."], "caution": "The crystal's structure or ground state is in some doubt; see the notes after the results.", "values": {"mean_charges_e": {"Cd": 1.36, "Np": 2.81, "O": -1.15}, "mean_basin_volumes_Å3": {"Cd": 15.2, "Np": 13.9, "O": 14.1}}, "structure": {"cell": {"a": 9.445, "c": 11.164}, "sites": [["Cd", "18f", 0.0406, 0.2689, 0.2091], ["Np", "3a", 0, 0, 0], ["Np", "3b", 0, 0, 0.5], ["O", "18f", 0.0224, 0.1845, 0.8872], ["O", "18f", 0.0242, 0.1969, 0.4005]], "relaxed_in": "r²SCAN+U (U = 1 eV on Np)", "starting_structure": "a calculated one from the Alexandria database"}, "ground_state": {"method": "r²SCAN+U", "program": "our DFT code", "energy_above_hull_meV_per_atom": 3, "magnetic_order": "ferrimagnetic", "kind_of_order_is_decided_in_this_method": false}, "notes_on_the_results": {"notes": ["The remaining notes are on the crystal's structure and ground state.", "The magnetic order is undecided, since the lowest states are too close to rank with confidence. Its opposed Np moments are equal, as in an antiferromagnet, and it counts as ferrimagnetic only because no symmetry relates their sites."]}, "run_times": {"this_property": ["Our DFT code, r²SCAN+U single point with Bader charges (20 atoms, 128 k-points, spin-polarised): 48 s on 16 vCPUs (Intel Xeon)."]}}